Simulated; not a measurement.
{"formula": "CsNpCl6", "space_group": "P-1", "property": "relaxed structure and formation energy", "method": {"name": "r²SCAN+rVV10", "program": "dft", "known_error": "On compounds of Pa to Cm in our tests, with or without rVV10, it missed over 50 measured formation enthalpies by 0.07 to 0.08 eV per atom and 147 volumes by 2.2% on average."}, "notes": ["A learned potential took the relaxation's first steps, and DFT finished it. No distortion of lower symmetry was looked for, except any that an order of spins or orbitals brings, so the crystal may be unstable against one.", "In our tests the cohesive energies of Th to Cm missed by up to 1 eV per atom.", "A label such as Cl1 counts that element's sites, in the structure's order.", "The crystal's structure is within 0.1 Å of space group R-3.", "The formation energy is relative to bcc Cs, α-Np and Cl₂ molecules.", "A partly filled 5f shell has several states in r²SCAN, and a calculation can end in one that is up to 0.1 eV per atom above the lowest, with another gap and another ranking of the magnetic orders. An order of the 5f electrons can distort a crystal far more here than it really does: in our tests it strained a cubic one by 3.5%.", "The moments on neptunium are the spins alone, without the orbital moment, which opposes the spin and is usually as large or larger. The real moments on neptunium, and their order, may be quite different, or they may vanish.", "Neptunium has no stable isotope, so this crystal is radioactive.", "r²SCAN+rVV10 can choose the wrong magnetic order, or give one to a crystal that really has none."], "caution": "Some of these results are doubtful; see the notes after them.", "values": {"formation_energy_eV_per_atom": -2.069, "cohesive_energy_eV_per_atom": 3.76, "band_gap_eV": 0.97, "gap_is_direct": false, "least_direct_gap_eV": 0.99, "density_g_per_cm3": 4.0, "volume_Å3_per_atom": 30.27, "magnetic_order": "ferromagnetic", "kind_of_order_is_decided_in_this_method": false, "net_moment_μB_per_formula_unit": 2.0, "dimensions_of_bonding": 3, "is_polar": false, "nearest_neighbours_Å": {"Np–Cl": 2.52, "Cs–Cl": 3.65}, "neighbours": {"Cs": "12 Cl (4 at 3.65, 6 at 3.66 and 2 at 3.69 Å) [CsCl₁₂ cuboctahedron]", "Np": "6 Cl at 2.52 Å [NpCl₆ octahedron]", "Cl1": "1 Np at 2.52 Å and 2 Cs at 3.66 and 3.69 Å", "Cl2": "1 Np at 2.52 Å and 2 Cs at 3.65 and 3.66 Å", "Cl3": "1 Np at 2.52 Å and 2 Cs at 3.65 and 3.66 Å"}}, "structure": {"cell": {"a": 6.307, "b": 6.311, "c": 6.355, "alpha": 98.96, "beta": 99.25, "gamma": 99.15}, "sites": [["Cs", "1a", 0, 0, 0], ["Np", "1h", 0.5, 0.5, 0.5], ["Cl", "2i", 0.1577, 0.2813, 0.5713], ["Cl", "2i", 0.2818, 0.5685, 0.157], ["Cl", "2i", 0.4298, 0.8412, 0.7198]], "relaxed_in": "r²SCAN+rVV10", "before_relaxation": {"source": "a calculated one from the Alexandria database", "space_group": "R-3m", "cell": {"a": 10.312, "c": 9.441}, "sites": [["Cs", "3a", 0, 0, 0], ["Np", "3b", 0, 0, 0.5], ["Cl", "18h", 0.1144, 0.8856, 0.6573]]}}, "notes_on_the_results": {"notes": ["Another state ties with parallel spins, which are shown by convention.", "The lowest orders that were compared lie within 1 meV per magnetic atom of each other, so in this method the crystal would order only below about 10 K, if at all, unless other pairs of spins couple more strongly.", "The crystal's relaxation began in space group R-3m with 8 atoms in the primitive cell, and didn't keep that symmetry.", "No energy above the hull was calculated in this method.", "The magnetic order is undecided, since the lowest states are too close to rank with confidence.", "The gap depends on the order: in r²SCAN+rVV10 and on the same k-points, another state, with opposed spins and no net moment, has a gap that is 0.15 eV wider.", "The band gap is indirect, from the zone-boundary point k = (0.5, −0.5, 0) to the zone-boundary point k = (0, 0.5, 0). Both edges of the gap belong to the majority spin. The least direct gap within one spin lies at the zone-boundary point k = (0, 0.5, 0). r²SCAN puts the filled 5f levels of neptunium too high and the empty ones too low, so the real gap may be much wider than r²SCAN's, as it was by 1.5 to 2 eV in our tests of three dioxides. Here k is in the reciprocal axes of the conventional cell.", "The crystal's relaxation moved far from the starting structure.", "The f electrons can settle in several states here, and a plain start needn't reach the lowest. So after a first relaxation and search of the magnetic orders, the DFT code searched for it, on coarse settings and with no symmetry imposed. The r²SCAN+rVV10 structure and order were then found again, starting from that search's orbitals. A lower state may still exist, as in a larger cell. Each search of the orbitals was also tried with a negligible U, of 10⁻⁶ eV, which can change where it ends. The crystal isn't compared with competing phases, since their orbitals weren't searched in that way. The ground state wasn't run with spin–orbit coupling."]}, "run_times": {"relaxation_and_ground_state": ["The learned potential PET-OMat, first guess at the structure, which DFT may not use (8 atoms): 10 s on 4 vCPUs (AMD EPYC).", "r²SCAN+rVV10 single point, 29 runs: from 19 s (8 atoms, 54 k-points, light settings) to 10 min (16 atoms, 40 k-points, spin-polarised) on 4 vCPUs (Intel Xeon), summing to 64 min.", "r²SCAN+rVV10 single point, 8 runs (spin-polarised): from 13 s (16 atoms, 50 k-points, light settings) to 60 s (16 atoms, 80 k-points) on 16 vCPUs, summing to 4.5 min.", "r²SCAN+rVV10 relaxation, 8 runs (spin-polarised): from 80 s (16 atoms, 20 k-points, 6 steps) to 5.0 min (8 atoms, 168 k-points, 4 steps) on 16 vCPUs, summing to 22 min.", "r²SCAN+rVV10 relaxation (8 atoms, 96 k-points, spin-polarised, 2 steps): 3.8 min on 4 vCPUs (Intel Xeon).", "r²SCAN+rVV10 search for the lowest filling of the orbitals, 6 runs (spin-polarised, light settings): from 24 s (8 atoms, 18 k-points) to 2.8 min (16 atoms, 8 k-points) on 4 vCPUs (Intel Xeon), summing to 8.5 min.", "r²SCAN+rVV10 relaxation, unconverged (8 atoms, 96 k-points, spin-polarised, 30 steps): 38 min on 4 vCPUs (Intel Xeon).", "r²SCAN+rVV10 single point with band energies (8 atoms, 168 k-points, bands at 306 k-points, spin-polarised): 58 s on 16 vCPUs (Intel Xeon).", "r²SCAN+rVV10 single point with band energies (8 atoms, 168 k-points, bands at 29 k-points, spin-polarised): 4.0 min on 4 vCPUs (Intel Xeon).", "Together these used 15 vCPU-hours."]}}